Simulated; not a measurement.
{"material": "amorphous As₆Se₈₇Te₇", "nominal_atomic_percent": {"As": 6.0, "Se": 87.0, "Te": 7.0}, "how_its_cells_were_made": "A learned potential (a NEP) cooled 6 melts of about 100 atoms (starting temperature 1200 K) at 0.7 K/ps, under 0.3 GPa, and another, PET-MAD, annealed them. VASP, in r²SCAN+rVV10 without spin, then relaxed each glass's atoms and volume at 0 K. The melts were cooled under a load, which was chosen to bring six trial glasses near their measured densities. So fast a quench leaves more disorder than a real glass has, and the composition may really crystallise or unmix.", "cell": "Number 5 of 6. One cell's values scatter about the glass's.", "atoms_in_the_cell": {"As": 6, "Se": 87, "Te": 7}, "structure": {"method": "A learned potential's quench, last relaxed in r²SCAN+rVV10 by our DFT code.", "cubic_cell_side_angstrom": 14.688, "positions_angstrom": {"As": [[12.87, 5.58, 3.36], [12.88, 2.53, 6.63], [2.47, 7.48, 6.77], [6.06, 7.53, 3.59], [8.84, 13.99, 1.87], [10.26, 4.63, 14.51]], "Se": [[11.67, 5.83, 5.49], [6.91, 10.28, 11.3], [6.52, 5.87, 9.37], [11.58, 6.97, 1.89], [5.8, 12.73, 0.14], [8.88, 8.39, 9.2], [11.93, 12.97, 10.03], [11.06, 7.61, 9.11], [4.62, 1.66, 10.25], [0.93, 9.82, 13.56], [1.29, 3.38, 13.76], [13.91, 8.74, 1.82], [2.64, 8.72, 4.68], [6.83, 12.63, 4.71], [5.71, 1.39, 8.2], [14.2, 1.67, 9.57], [14.58, 7.36, 3.6], [6.43, 11.44, 9.29], [9.19, 12.77, 7.63], [1.95, 12.26, 3.15], [6.9, 3.15, 13.81], [7.02, 4.01, 4.3], [12.55, 3.91, 14.46], [0.59, 5.3, 9.9], [3.87, 4.86, 11.64], [2.5, 1.96, 6.69], [4.59, 7.97, 0.49], [1.39, 13.04, 8.61], [13.82, 1.67, 4.59], [3.53, 9.89, 1.37], [13.71, 13.43, 11.51], [2.85, 1.8, 13.07], [10.48, 10.38, 5.08], [8.68, 8.99, 5.62], [3.59, 12.88, 11.34], [2.88, 1.65, 3.08], [8.47, 7.61, 3.66], [10.96, 3.59, 5.59], [9.99, 1.59, 12.32], [9.39, 11.41, 13.76], [3.2, 12.37, 5.13], [12.74, 5.6, 12.79], [12.62, 12.59, 3.56], [9.18, 9.97, 11.06], [4.53, 8.27, 12.87], [8.49, 2.68, 3.11], [2.38, 4.71, 0.69], [5.98, 7.07, 6.0], [4.21, 1.98, 4.96], [7.86, 13.28, 9.47], [4.06, 5.76, 6.17], [0.88, 5.72, 6.23], [8.15, 6.74, 12.32], [9.89, 7.66, 13.65], [14.0, 5.77, 8.0], [9.07, 2.27, 14.43], [10.04, 3.55, 11.06], [9.92, 5.16, 2.13], [11.89, 0.92, 1.01], [5.29, 14.49, 11.54], [12.29, 4.27, 10.9], [8.46, 11.92, 3.16], [12.25, 9.44, 8.24], [7.15, 0.64, 2.98], [14.08, 9.79, 11.76], [10.69, 0.37, 3.03], [4.22, 5.2, 9.35], [2.77, 6.87, 12.21], [3.63, 12.44, 9.01], [11.49, 11.2, 2.01], [12.64, 13.52, 7.85], [0.51, 10.89, 8.08], [11.34, 0.75, 7.33], [8.21, 14.09, 5.94], [4.31, 10.25, 5.29], [13.51, 1.06, 11.77], [14.64, 12.59, 0.38], [7.6, 4.5, 7.81], [5.46, 11.15, 1.85], [7.82, 2.32, 8.67], [2.62, 14.58, 14.47], [5.68, 5.27, 2.79], [0.62, 7.84, 0.03], [8.94, 9.41, 0.23], [1.35, 3.05, 9.71], [12.34, 9.15, 5.92], [4.69, 14.62, 0.99]], "Te": [[1.16, 9.32, 9.93], [12.11, 11.98, 14.29], [14.59, 11.22, 4.39], [1.39, 3.7, 2.8], [7.01, 5.59, 14.32], [0.79, 0.28, 5.98], [14.36, 0.39, 1.03]]}}, "density": {"method": "The volume that VASP's r²SCAN+rVV10 gave after the learned potential's quench.", "known_error": "It was about 4% under the measured density in 32 chalcogenide glasses and films.", "g_per_cm3": 4.3}, "thermal_conductivity": {"method": "Calculated by the harmonic theory of Allen and Feldman, in r²SCAN+rVV10 without spin, by our plane-wave PAW DFT code. That relaxed the cell's atoms again at its volume, to 0.003 eV/Å, and found its force constants by perturbation theory, at 300 eV and Γ. They were interpolated to 4×4×4 wavevectors, with the long-ranged forces of the Born charges. A mode's diffusivity sums its couplings to the others by the heat flux, and we gave that sum's delta function a Gaussian's standard deviation of 0.33 meV, which is four spacings of the lower half of the modes. The modes have Bose–Einstein statistics, and the structure is frozen at every temperature. Anharmonicity, the long free paths of sound waves, any electrons' heat and a film's interfaces are left out.", "known_error": "It usually reads low, and it failed its check on changes. For about 35 chalcogenide glasses and films at room temperature, it gave a median of about 0.75 of the measured value, and 0.6 to 1.15 for eight in ten. Most bulk selenides read about 0.7, as did Ge₂Sb₂Te₅, the best-measured film, while one laboratory's films and two Te-rich glasses mostly read high. It followed the changes among bulk Ge–Ga–Se glasses, but among like tellurides it did worse than assuming none. Other temperatures are unchecked, and many such glasses soften or crystallise below 600 K.", "at_300_k_w_per_m_k": 0.127, "along_x_y_and_z_at_300_k_w_per_m_k": [0.124, 0.127, 0.131], "by_temperature_w_per_m_k": {"100 K": 0.118, "150 K": 0.123, "200 K": 0.126, "250 K": 0.127, "300 K": 0.127, "400 K": 0.128, "500 K": 0.128, "600 K": 0.129}}, "dielectric_response": {"method": "Perturbation theory in r²SCAN+rVV10 by our DFT code, on one shifted k-point, with the ions' part from the harmonic modes at Γ. One soft mode can dominate that part in a cell.", "known_error": "These weren't checked against measurements, and defect levels in a quenched cell's gap can inflate them. In 99 chalcogenide cells the electronic constant was a median 6% above that of a method in VASP, and the static one 9%.", "electronic_dielectric_constant": 7.83, "static_dielectric_constant": 11.6, "mean_born_charges_e": {"As": 1.66, "Se": -0.18, "Te": 0.86}}, "run_times": ["r²SCAN+rVV10 relaxation, perturbation theory with a field and Allen–Feldman sums in our DFT code (100 atoms): 1,534 s on 16 vCPUs (AMD EPYC)."]}